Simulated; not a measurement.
{"material": "amorphous Hf₈₃Sr₁₇ oxynitride with 43% N", "family": "amorphous high-κ oxides", "design": {"base": "Hf", "second": "Sr", "second_percent": 17, "third": null, "third_percent": 0, "fourth": null, "fourth_percent": 0, "nitrogen": 43}, "nominal_atomic_percent": {"Hf": 33.12, "N": 25.84, "O": 34.26, "Sr": 6.78}, "method": "One cell of this glass, which learned potentials quenched from the melt and DFT then relaxed. One cell's values scatter about the glass's. Springs kept the hot anions from pairing. So fast a quench leaves more disorder than a real glass has, and the composition may really crystallise or unmix. VASP then calculated the cells in r²SCAN+rVV10 at one k-point, without spin. A cell counts as relaxed if no force is over 0.15 eV/Å. A learned potential proposes how the ions follow a strain or a field, and directions in which it slides are pinned. That can leave one cell's modulus a fifth too high. The moduli are Voigt's averages, an upper bound. Neighbours are counted within 1.32 times the cation's usual distance to its three nearest anions, and their means are over the cations. The mean bond length averages each kind of bond's median. The formation energy is from the elements' crystals and molecules, whose runs had their own cutoff and k-meshes, with no correction. The electrons' responses are plain r²SCAN's. The spectrum is of independent electrons on a finer mesh, with the empty bands raised by HSE06's shift. Tauc's line is fitted where α is 30,000 to 200,000 per cm, and no gap is given where it ends well below the cells' lowest transitions. The index is at 633 nm, from ε∞ in a finite field, with that spectrum's dispersion.", "check_against_measurements": {"summary": "Against measurements on dense films and bulk glasses of oxides and oxynitrides, this method's mean error, and its root-mean-square error in a change, were: density 1% low and 5% (45 cases); Young's modulus 18% low and 21% (29 cases); index 1% high and 3% (34 cases); dielectric constant κ 3% low and 37% (76 cases); Tauc gap 13% low and 23% (31 cases, and 1 with no value). Over amorphous materials of all sorts, they were 1% high and 2% for 50 bond lengths, and 1% high and 13% for 53 coordination numbers. No formation energy or thermal conductivity was compared.", "properties": {"density": {"bar": "met", "least_change_taken_as_resolved": "12%"}, "Young's modulus": {"bar": "missed, with an error in a change of 21% (23% among films), against a bar of 11% and 64% for predicting no change", "least_change_taken_as_resolved": "26%"}, "refractive index": {"bar": "missed, with an error in a change of 4.1% among films, against a bar of 3.5% and 19% for predicting no change", "least_change_taken_as_resolved": "7%"}, "dielectric constant κ": {"bar": "missed, with an error in a change of 37% (45% among films), against a bar of 15% and 90% for predicting no change", "least_change_taken_as_resolved": "57%"}, "Tauc gap": {"bar": "missed, with an error in a change of 23%, against a bar of 9% and 39% for predicting no change", "least_change_taken_as_resolved": "26%"}, "mean bond length": {"bar": "missed, with an error in a change of 2.7% among films, against a bar of 2% and 22% for predicting no change", "least_change_taken_as_resolved": "4%"}, "mean coordination number": {"bar": "missed, with an error in a change of 13% (15% among films), against a bar of 10% and 69% for predicting no change", "least_change_taken_as_resolved": "17%"}}}, "atoms_in_the_cell": {"Hf": 33, "N": 26, "O": 34, "Sr": 7}, "density_g_per_cm3": 8.838, "youngs_modulus_gpa": 128.922, "mean_coordination": 5.85, "mean_bond_length_angstrom": 2.219, "formation_energy_ev_per_atom": -2.743, "static_dielectric_constant": 21.917, "refractive_index": 2.333, "tauc_gap_ev": 3.188, "bulk_modulus_gpa": 120.536, "shear_modulus_gpa": 48.77, "electronic_dielectric_constant": 5.126, "hse06_gap_between_levels_at_gamma_ev": 3.319, "failures": [], "structure_from_the_learned_potential": {"cubic_cell_side_angstrom": 11.208, "positions_angstrom": {"Hf": [[2.989, 0.238, 5.299], [10.106, 3.873, 9.736], [9.942, 0.681, 8.159], [4.078, 6.284, 2.182], [1.674, 8.688, 4.33], [10.957, 5.397, 5.973], [2.274, 4.707, 11.09], [1.034, 1.379, 10.59], [10.186, 9.127, 9.815], [3.399, 5.618, 5.519], [5.784, 0.479, 6.876], [4.289, 8.109, 10.755], [8.073, 3.644, 7.308], [8.855, 6.775, 8.085], [10.477, 8.964, 6.465], [7.19, 9.954, 9.115], [4.723, 8.946, 3.515], [1.812, 10.45, 8.177], [4.061, 0.205, 1.787], [7.182, 0.592, 3.385], [9.737, 9.46, 2.916], [10.684, 6.272, 0.339], [6.93, 5.048, 10.34], [6.514, 2.013, 10.384], [7.288, 9.179, 5.769], [11.071, 6.366, 3.263], [4.214, 11.053, 9.778], [1.202, 9.679, 0.673], [5.32, 3.513, 2.243], [4.204, 8.83, 7.028], [4.703, 5.234, 8.454], [9.463, 0.467, 0.699], [5.639, 3.277, 5.336]], "N": [[9.167, 0.275, 2.784], [6.137, 9.517, 7.477], [3.82, 11.035, 7.228], [3.161, 7.24, 3.795], [5.552, 6.521, 10.284], [9.841, 4.874, 7.753], [6.136, 0.559, 8.996], [10.234, 4.803, 4.178], [5.527, 8.283, 5.196], [3.129, 10.274, 3.563], [8.934, 5.355, 10.963], [3.353, 8.983, 9.059], [0.409, 5.121, 10.238], [3.163, 10.122, 0.419], [0.465, 10.518, 9.958], [1.643, 4.798, 5.942], [0.135, 10.989, 7.093], [10.699, 7.931, 8.224], [7.091, 11.159, 5.275], [8.707, 7.645, 6.295], [2.561, 0.908, 9.296], [2.201, 9.341, 6.189], [3.0, 4.729, 9.256], [4.449, 4.281, 6.666], [0.207, 7.297, 5.116], [6.692, 2.587, 3.44]], "O": [[3.892, 2.004, 2.534], [6.588, 3.648, 0.648], [1.652, 1.623, 5.009], [7.311, 4.435, 5.636], [2.947, 6.8, 0.445], [8.957, 11.001, 9.874], [5.862, 9.476, 10.571], [4.258, 4.398, 3.988], [9.537, 9.551, 0.799], [10.193, 2.326, 0.163], [9.299, 2.03, 6.863], [0.506, 0.282, 1.183], [1.844, 2.83, 0.441], [4.871, 1.126, 0.116], [7.222, 5.442, 8.297], [3.78, 6.807, 7.214], [11.195, 2.208, 8.99], [0.276, 8.002, 10.924], [6.524, 2.363, 6.947], [8.189, 3.0, 9.376], [3.613, 4.472, 1.455], [8.013, 8.819, 3.622], [4.618, 1.457, 5.342], [5.028, 8.039, 1.692], [5.726, 10.604, 2.547], [7.64, 1.219, 0.694], [8.292, 8.184, 9.633], [10.84, 9.89, 4.568], [0.745, 5.417, 1.725], [0.583, 8.668, 2.437], [5.98, 5.589, 2.427], [5.641, 3.663, 9.479], [9.551, 7.019, 2.188], [8.858, 10.132, 7.476]], "Sr": [[7.664, 6.305, 4.23], [7.387, 7.952, 0.863], [10.516, 1.073, 4.943], [1.944, 3.252, 3.092], [8.734, 3.536, 1.916], [1.643, 6.809, 8.604], [2.364, 2.896, 7.533]]}}, "structure_relaxed_by_dft": {"cubic_cell_side_angstrom": 11.167, "positions_angstrom": {"Hf": [[2.987, 0.259, 5.271], [10.073, 3.849, 9.711], [9.859, 0.698, 8.109], [4.083, 6.257, 2.169], [1.681, 8.682, 4.304], [10.916, 5.393, 5.969], [2.28, 4.672, 11.066], [1.026, 1.367, 10.58], [10.146, 9.105, 9.776], [3.398, 5.62, 5.486], [5.768, 0.49, 6.839], [4.253, 8.085, 10.721], [8.042, 3.643, 7.28], [8.795, 6.759, 8.059], [10.447, 8.926, 6.419], [7.173, 9.908, 9.075], [4.735, 8.926, 3.488], [1.79, 10.421, 8.148], [4.021, 0.216, 1.757], [7.159, 0.58, 3.327], [9.7, 9.399, 2.896], [10.646, 6.24, 0.355], [6.903, 5.021, 10.336], [6.504, 1.995, 10.354], [7.241, 9.125, 5.747], [11.087, 6.345, 3.264], [4.221, 11.016, 9.707], [1.207, 9.613, 0.676], [5.321, 3.497, 2.235], [4.165, 8.781, 7.005], [4.692, 5.207, 8.425], [9.425, 0.466, 0.713], [5.636, 3.28, 5.315]], "N": [[9.159, 0.267, 2.785], [6.094, 9.488, 7.444], [3.802, 11.027, 7.236], [3.141, 7.227, 3.772], [5.517, 6.495, 10.263], [9.795, 4.869, 7.741], [6.138, 0.554, 8.949], [10.161, 4.815, 4.179], [5.455, 8.237, 5.198], [3.132, 10.247, 3.547], [8.905, 5.324, 10.943], [3.294, 8.935, 9.028], [0.419, 5.101, 10.206], [3.156, 10.058, 0.408], [0.466, 10.487, 9.944], [1.637, 4.782, 5.856], [0.096, 10.94, 7.07], [10.654, 7.896, 8.183], [7.045, 11.093, 5.216], [8.674, 7.605, 6.251], [2.539, 0.914, 9.258], [2.198, 9.338, 6.175], [2.972, 4.695, 9.207], [4.416, 4.261, 6.629], [0.209, 7.292, 5.112], [6.707, 2.582, 3.432]], "O": [[3.886, 2.006, 2.547], [6.588, 3.606, 0.657], [1.648, 1.631, 4.995], [7.28, 4.451, 5.622], [2.914, 6.77, 0.454], [8.914, 10.969, 9.841], [5.825, 9.442, 10.514], [4.293, 4.453, 3.946], [9.515, 9.51, 0.796], [10.154, 2.322, 0.191], [9.269, 2.052, 6.797], [0.527, 0.261, 1.207], [1.849, 2.799, 0.487], [4.842, 1.123, 0.089], [7.168, 5.421, 8.278], [3.755, 6.772, 7.2], [11.13, 2.183, 8.971], [0.263, 7.968, 10.873], [6.5, 2.366, 6.923], [8.155, 2.981, 9.341], [3.643, 4.448, 1.43], [7.934, 8.783, 3.567], [4.602, 1.465, 5.311], [5.007, 8.01, 1.677], [5.697, 10.566, 2.481], [7.587, 1.183, 0.748], [8.267, 8.137, 9.624], [10.799, 9.86, 4.54], [0.768, 5.354, 1.729], [0.583, 8.603, 2.444], [6.024, 5.581, 2.365], [5.611, 3.637, 9.466], [9.547, 6.996, 2.2], [8.787, 10.096, 7.451]], "Sr": [[7.712, 6.246, 4.168], [7.339, 7.914, 0.886], [10.481, 1.095, 4.892], [1.939, 3.252, 3.091], [8.718, 3.527, 1.953], [1.641, 6.792, 8.623], [2.343, 2.88, 7.489]]}}, "run_times": ["melt and quench on the learned potential PET-MAD-S 1.6 (with VASP's single points, to correct its pressure), 6 runs (100 to 103 atoms): 8,200 to 9,541 s each on 4 vCPUs (AMD EPYC).", "r²SCAN+rVV10 relaxation in VASP, 6 runs (100 to 103 atoms): 326 to 2,288 s each on 16 vCPUs (AMD EPYC, Intel Xeon).", "r²SCAN response to a field in VASP, 4 runs (100 to 101 atoms): 987 to 2,360 s each on 16 vCPUs (AMD EPYC, Intel Xeon).", "r²SCAN+rVV10 force constants in VASP, 4 runs (100 to 101 atoms): 622 to 1,404 s each on 16 vCPUs (AMD EPYC, Intel Xeon).", "r²SCAN+rVV10 elastic constants in VASP, 6 runs (100 to 103 atoms): 820 to 1,766 s each on 16 vCPUs (AMD EPYC, Intel Xeon).", "HSE06 levels in VASP, 4 runs (100 to 101 atoms): 348 to 771 s each on 16 vCPUs (AMD EPYC).", "r²SCAN optical spectrum in VASP, 4 runs (100 to 101 atoms): 679 to 1,123 s each on 16 vCPUs (AMD EPYC, Intel Xeon)."]}